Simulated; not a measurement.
{"formula": "Sc2W3O12", "space_group": "Pbcn", "property": "spin–orbit splittings at the band edges", "method": {"name": "r²SCAN with spin–orbit coupling", "program": "dft", "known_error": "In our tests on 11 semiconductors with no atom heavier than tellurium, r²SCAN's split-off energies were typically 5% under the measured ones (in Carrier and Wei, arXiv:cond-mat/0403409), while its gaps are usually too narrow, and its spin splittings have had only one test against measurement (Sakano et al., arXiv:1205.3005)."}, "notes": ["The bands, and so the gap, were made self-consistent with spin–orbit coupling, with no atom moved.", "The crystal has an inversion, which with time reversal keeps every level twofold, so no band's spins are split.", "Coordinates of k are in the reciprocal axes of the conventional cell.", "The remaining notes are on the crystal's structure and ground state.", "In a wide-gap oxide of Ti, V, Nb, Ta, Mo or W, the gap in r²SCAN is typically 0 to 15% below the measured edge of absorption, by our tests."], "values": {"r²SCAN_gap_without_the_coupling_eV": 4.61, "r²SCAN_gap_with_the_coupling_eV": 4.6, "valence_top_at": "Γ", "conduction_bottom_at": "zone-boundary point k = (0, 0.5, 0)", "valence_spin_splitting_meV": 0, "valence_spin_splitting_coefficient_α_eV_Å": 0, "conduction_spin_splitting_meV": 0, "conduction_spin_splitting_coefficient_α_eV_Å": 0}, "structure": {"cell": {"a": 13.364, "b": 9.622, "c": 9.718}, "sites": [["Sc", "8d", 0.1189, 0.2493, 0.0342], ["W", "4c", 0, 0.9756, 0.25], ["W", "8d", 0.1444, 0.3959, 0.3808], ["O", "8d", 0.0275, 0.3215, 0.4246], ["O", "8d", 0.0603, 0.13, 0.8743], ["O", "8d", 0.0905, 0.0828, 0.1691], ["O", "8d", 0.1397, 0.4219, 0.9081], ["O", "8d", 0.1692, 0.3634, 0.2044], ["O", "8d", 0.2393, 0.3213, 0.4852]], "relaxed_in": "r²SCAN", "starting_structure": "a calculated one from the Open Quantum Materials Database"}, "ground_state": {"method": "r²SCAN", "program": "dft", "energy_above_hull_meV_per_atom": 0, "magnetic_order": "none"}, "notes_on_the_results": {"notes": ["Without the coupling, neither edge is a threefold level that lies clear of the other bands, so no split-off energy is given."]}, "run_times": {"this_property": ["r²SCAN+SOC single point with band energies (68 atoms, 8 k-points, with a search for the band edges over many further k-points): 2.0 min on 16 vCPUs (AMD EPYC)."]}}